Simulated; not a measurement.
{"formula": "Rb2AgPbCl6", "space_group": "P2_1/c", "property": "relaxed structure and formation energy", "method": {"name": "r²SCAN+rVV10", "program": "dft"}, "notes": ["A learned potential took the relaxation's first steps, and DFT finished it. No distortion of lower symmetry was looked for, except any that an order of spins or orbitals brings, so the crystal may be unstable against one.", "The values with spin–orbit coupling rest on a further run, with no atom moved. All the others leave it out. In our tests on four compounds of Pb, formation energies lay 0.12 eV per atom below measured enthalpies on average without the coupling, and 0.03 below with it.", "The hull is built from a list of measured and predicted phases of these elements, in the same method. Most of those were relaxed by a learned potential and then loosely by DFT, which in a few left the potential's cell as it was.", "In our tests the cohesive energies of 22 transition metals missed by 0.4 eV per atom on average, and a compound carries its elements' errors in proportion.", "Without spin–orbit coupling, which lowers free atoms of Tl, Pb, Bi and Po, the cohesive energy is too high.", "The states at the Fermi level are averaged over about 0.1 eV.", "A label such as Cl1 counts that element's sites, in the structure's order.", "The formation energy is relative to bcc Rb, fcc Ag, fcc Pb and Cl₂ molecules.", "Our list of phases has no other structure of this formula, so none was compared."], "caution": "Some of these results are doubtful; see the notes after them.", "structure": {"cell": {"a": 7.35, "b": 7.502, "c": 12.786, "beta": 124.83}, "sites": [["Rb", "4e", 0.2365, 0.0484, 0.7494], ["Ag", "2a", 0, 0, 0], ["Pb", "2d", 0.5, 0, 0.5], ["Cl", "4e", 0.1727, 0.215, 0.4695], ["Cl", "4e", 0.2574, 0.7046, 0.4715], ["Cl", "4e", 0.2995, 0.0045, 0.2432]], "relaxed_in": "r²SCAN+rVV10", "before_relaxation": {"source": "a calculated one from the Open Quantum Materials Database", "space_group": "P2_1/c", "cell": {"a": 7.483, "b": 7.55, "c": 13.01, "beta": 125}, "sites": [["Rb", "4e", 0.2387, 0.0474, 0.7489], ["Ag", "2a", 0, 0, 0], ["Pb", "2d", 0.5, 0, 0.5], ["Cl", "4e", 0.1702, 0.2137, 0.4673], ["Cl", "4e", 0.256, 0.7033, 0.4696], ["Cl", "4e", 0.3049, 0.0064, 0.2442]]}}, "values": {"formation_energy_eV_per_atom": -1.564, "energy_above_hull_meV_per_atom": 28, "cohesive_energy_eV_per_atom": 3.14, "band_gap_eV": 0.0, "states_at_fermi_level_per_eV_per_atom": 0.16, "unenhanced_sommerfeld_coefficient_mJ_per_K2_per_mol_of_atoms": 0.38, "density_g_per_cm3": 4.01, "volume_Å3_per_atom": 28.93, "magnetic_order": "none", "formation_energy_with_spin_orbit_eV_per_atom": -1.537, "band_gap_with_spin_orbit_eV": 0.0, "states_at_fermi_level_with_spin_orbit_per_eV_per_atom": 0.16, "dimensions_of_bonding": 3, "is_polar": false, "nearest_neighbours_Å": {"Ag–Cl": 2.59, "Pb–Cl": 2.72, "Rb–Cl": 3.34}, "neighbours": {"Rb": "9 Cl at 3.34 to 4.01 Å [1 more Cl at 4.18 Å]", "Ag": "6 Cl (2 at 2.59, 2 at 2.62 and 2 at 2.63 Å) [AgCl₆ octahedron]", "Pb": "6 Cl (2 at 2.72 and 4 at 2.73 Å) [PbCl₆ octahedron]", "Cl1": "1 Ag at 2.63 Å, 1 Pb at 2.73 Å (Ag–Cl–Pb 157°) and 3 Rb (1 at 3.34, 1 at 3.56 and 1 at 3.58 Å)", "Cl2": "1 Ag at 2.62 Å, 1 Pb at 2.73 Å (Ag–Cl–Pb 158°) and 3 Rb (1 at 3.35, 1 at 3.57 and 1 at 3.59 Å)", "Cl3": "1 Ag at 2.59 Å, 1 Pb at 2.72 Å (Ag–Cl–Pb 162°) and 3 Rb (1 at 3.38, 1 at 3.39 and 1 at 4.01 Å)"}, "lowest_mixture_of_other_formulas": [{"formula": "RbAgCl3", "space_group": "Pm-3m", "share_of_atoms": 0.5, "formation_energy_eV_per_atom": -1.366, "structure_is_from": "the Materials Project"}, {"formula": "RbPb2Cl5", "space_group": "P2_1/c", "share_of_atoms": 0.32, "formation_energy_eV_per_atom": -1.698, "structure_is_by_analogy": true}, {"formula": "Rb3PbCl5", "space_group": "Pnma", "share_of_atoms": 0.18, "formation_energy_eV_per_atom": -2.031, "structure_is_from": "the Materials Project"}], "energy_above_that_mixture_meV_per_atom": 28}, "notes_on_the_results": {"notes": ["Through its 6 Cl, Ag shares corners with 6 Pb. Through its 6 Cl, Pb shares corners with 6 Ag. That count leaves out Rb.", "No lower state came from starting with parallel or opposed spins.", "Its electrons could fill whole bands, but these overlap the next by at least 1.25 eV.", "In our runs, under 1% of the halogen-rich crystals that began from a measured structure were metals without moments. So the real crystal may distort, split its valences or take moments, and have a gap, though HSE06 seldom opened one in such a metal's own structure."], "on_the_method": {"known_error": "On compounds with a large volume per atom in our tests, it missed measured formation enthalpies by 0.06 eV per atom and volumes by 1.7% on average. Its competing phases and elements may have used any of our builds. Put on one zero, their energies agreed within 0.13 meV per atom in nine of ten, but about one magnetic run in fifty ended in another state."}}, "run_times": {"relaxation_and_ground_state": ["The learned potential PET-MAD, first guess at the structure, which DFT may not use (20 atoms): 10 s on 4 vCPUs (AMD EPYC).", "r²SCAN+rVV10 single point, 11 runs: from 7 s (20 atoms, 36 k-points, light settings) to 25 s (20 atoms, 150 k-points) on 16 vCPUs, summing to 2.8 min.", "r²SCAN+rVV10 relaxation (20 atoms, 72 k-points, 5 steps): 19 s on 16 vCPUs (AMD EPYC).", "r²SCAN+rVV10 single point with band energies (20 atoms, 90 k-points, bands at 148 k-points): 26 s on 16 vCPUs (AMD EPYC).", "r²SCAN+rVV10 single point with density of states (20 atoms, 36 k-points, 288-point k-mesh for the density of states): 28 s on 16 vCPUs (Intel Xeon).", "r²SCAN+rVV10+SOC single point with density of states (20 atoms, 36 k-points, 288-point k-mesh for the density of states): 1.8 min on 16 vCPUs (Intel Xeon).", "Together these used 94 vCPU-minutes."]}}